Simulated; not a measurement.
{"formula": "Ba(NH3)2(BH4)2", "space_group": "Pnc2", "property": "infrared spectrum", "method": {"name": "r²SCAN+rVV10, from the harmonic vibrations at Γ and the Born charges, with the response to a field in r²SCAN", "program": "dft", "known_error": "In our tests of r²SCAN on 200 measured infrared and Raman lines of 41 crystals, half of the frequencies were within 1.6% and nine in ten within 7%, soft ones worst, but no intensity was compared with a measurement."}, "notes": ["By symmetry, the optical modes are 28A2, seen in Raman spectra alone; and 27A1 + 28B1 + 28B2, seen in both Raman and infrared spectra.", "Only a few kinds of bond are examined in naming a mode's motion, so it may also stretch others.", "The lines are at their harmonic, transverse frequencies, and a negative one is imaginary. Stability away from Γ wasn't calculated. Intensities are areas, averaged over directions and for a mole of the formula as it's written. A relative one has the largest as 100, and is null where symmetry forbids the line. Brackets give the direction of the field that is absorbed. Only the main shares of the kinetic energy are given.", "Harmonic stretches of bonds to H lie several per cent above the real ones.", "The remaining notes are on the crystal's structure and ground state.", "The gap in r²SCAN+rVV10 is typically 20 to 30% too narrow, by our tests."], "caution": "Some of these results are doubtful; see the notes after them.", "structure": {"cell": {"a": 6.652, "b": 6.598, "c": 8.256}, "sites": [["Ba", "2a", 0, 0, 0.0142], ["B", "4c", 0.2265, 0.2538, 0.2597], ["N", "4c", 0.3136, 0.6999, 0.0123], ["H", "4c", 0.1187, 0.1458, 0.6699], ["H", "4c", 0.1164, 0.1536, 0.3486], ["H", "4c", 0.2667, 0.5661, 0.964], ["H", "4c", 0.333, 0.1393, 0.1818], ["H", "4c", 0.3293, 0.1305, 0.8404], ["H", "4c", 0.3646, 0.6649, 0.125], ["H", "4c", 0.4387, 0.7596, 0.449]], "relaxed_in": "r²SCAN+rVV10", "starting_structure": "a measured one from the Crystallography Open Database"}, "values": {"infrared_active_lines": 83, "strongest_line_cm-1": 2389, "its_intensity_km_per_mol": 416, "total_intensity_km_per_mol": 5089, "highest_polar_longitudinal_frequency_cm-1": 3544, "lines": [{"frequency_cm-1": -13, "symmetry": "B1 (∥ a)", "relative_intensity": 0, "raman_active": true, "kinetic_energy": "N 50%, H 39%", "motion": "shifts NH₃ groups"}, {"frequency_cm-1": 40, "symmetry": "B2 (∥ b)", "relative_intensity": 0, "raman_active": true, "kinetic_energy": "Ba 78%"}, {"frequency_cm-1": 57, "symmetry": "B1 (∥ a)", "relative_intensity": 0, "raman_active": true, "kinetic_energy": "Ba 73%, N 17%"}, {"frequency_cm-1": 57, "symmetry": "A2", "relative_intensity": null, "raman_active": true, "kinetic_energy": "Ba 53%, H 40%"}, {"frequency_cm-1": 68, "symmetry": "A1 (∥ c)", "relative_intensity": 4, "raman_active": true, "kinetic_energy": "N 45%, Ba 25%, H 19%", "motion": "shifts NH₃ groups"}, {"frequency_cm-1": 75, "symmetry": "B2 (∥ b)", "relative_intensity": 0, "raman_active": true, "kinetic_energy": "H 82%", "motion": "turns NH₃ groups"}, {"frequency_cm-1": 80, "symmetry": "A2", "relative_intensity": null, "raman_active": true, "kinetic_energy": "H 60%, Ba 29%", "motion": "turns NH₃ groups"}, {"frequency_cm-1": 97, "symmetry": "B2 (∥ b)", "relative_intensity": 0, "raman_active": true, "kinetic_energy": "N 77%, H 20%", "motion": "shifts NH₃ groups"}, {"frequency_cm-1": 97, "symmetry": "A2", "relative_intensity": null, "raman_active": true, "kinetic_energy": "N 73%, H 16%", "motion": "shifts NH₃ groups"}, {"frequency_cm-1": 105, "symmetry": "A1 (∥ c)", "relative_intensity": 0, "raman_active": true, "kinetic_energy": "H 95%", "motion": "turns NH₃ groups"}, {"frequency_cm-1": 112, "symmetry": "B1 (∥ a)", "relative_intensity": 3, "raman_active": true, "kinetic_energy": "H 92%", "motion": "turns NH₃ groups"}, {"frequency_cm-1": 114, "symmetry": "A2", "relative_intensity": null, "raman_active": true, "kinetic_energy": "N 61%, H 38%", "motion": "shifts NH₃ groups"}, {"frequency_cm-1": 114, "symmetry": "B2 (∥ b)", "relative_intensity": 13, "raman_active": true, "kinetic_energy": "H 34%, B 29%, Ba 20%"}, {"frequency_cm-1": 123, "symmetry": "B1 (∥ a)", "relative_intensity": 0, "raman_active": true, "kinetic_energy": "B 52%, H 31%, N 16%", "motion": "shifts BH₄ groups"}, {"frequency_cm-1": 141, "symmetry": "A1 (∥ c)", "relative_intensity": 0, "raman_active": true, "kinetic_energy": "N 74%, H 24%", "motion": "shifts NH₃ groups"}, {"frequency_cm-1": 155, "symmetry": "B1 (∥ a)", "relative_intensity": 0, "raman_active": true, "kinetic_energy": "N 54%, Ba 24%, H 20%", "motion": "shifts NH₃ groups"}, {"frequency_cm-1": 156, "symmetry": "B2 (∥ b)", "relative_intensity": 7, "raman_active": true, "kinetic_energy": "H 46%, N 37%, B 17%"}, {"frequency_cm-1": 162, "symmetry": "A1 (∥ c)", "relative_intensity": 22, "raman_active": true, "kinetic_energy": "B 55%, H 26%, N 19%", "motion": "shifts BH₄ groups"}, {"frequency_cm-1": 168, "symmetry": "B1 (∥ a)", "relative_intensity": 0, "raman_active": true, "kinetic_energy": "H 50%, B 39%"}, {"frequency_cm-1": 182, "symmetry": "A2", "relative_intensity": null, "raman_active": true, "kinetic_energy": "B 59%, H 29%", "motion": "shifts BH₄ groups"}, {"frequency_cm-1": 185, "symmetry": "B2 (∥ b)", "relative_intensity": 0, "raman_active": true, "kinetic_energy": "B 66%, H 33%", "motion": "shifts BH₄ groups"}, {"frequency_cm-1": 195, "symmetry": "A1 (∥ c)", "relative_intensity": 21, "raman_active": true, "kinetic_energy": "H 69%, B 28%", "motion": "turns BH₄ groups"}, {"frequency_cm-1": 202, "symmetry": "B1 (∥ a)", "relative_intensity": 20, "raman_active": true, "kinetic_energy": "B 43%, H 33%, N 18%", "motion": "shifts BH₄ groups"}, {"frequency_cm-1": 209, "symmetry": "B2 (∥ b)", "relative_intensity": 9, "raman_active": true, "kinetic_energy": "N 65%, Ba 19%", "motion": "shifts NH₃ groups"}, {"frequency_cm-1": 216, "symmetry": "B1 (∥ a)", "relative_intensity": 20, "raman_active": true, "kinetic_energy": "N 54%, Ba 22%", "motion": "shifts NH₃ groups"}, {"frequency_cm-1": 218, "symmetry": "A1 (∥ c)", "relative_intensity": 0, "raman_active": true, "kinetic_energy": "N 40%, B 39%, H 22%"}, {"frequency_cm-1": 224, "symmetry": "A2", "relative_intensity": null, "raman_active": true, "kinetic_energy": "B 65%, H 23%", "motion": "shifts BH₄ groups"}, {"frequency_cm-1": 237, "symmetry": "A2", "relative_intensity": null, "raman_active": true, "kinetic_energy": "N 70%, H 22%", "motion": "shifts NH₃ groups"}, {"frequency_cm-1": 242, "symmetry": "B2 (∥ b)", "relative_intensity": 10, "raman_active": true, "kinetic_energy": "B 63%, H 29%", "motion": "shifts BH₄ groups"}, {"frequency_cm-1": 250, "symmetry": "A1 (∥ c)", "relative_intensity": 3, "raman_active": true, "kinetic_energy": "N 42%, B 34%, H 24%"}, {"frequency_cm-1": 275, "symmetry": "A2", "relative_intensity": null, "raman_active": true, "kinetic_energy": "H 54%, B 40%"}, {"frequency_cm-1": 279, "symmetry": "A1 (∥ c)", "relative_intensity": 22, "raman_active": true, "kinetic_energy": "H 54%, B 42%"}, {"frequency_cm-1": 295, "symmetry": "B1 (∥ a)", "relative_intensity": 0, "raman_active": true, "kinetic_energy": "H 59%, B 39%"}, {"frequency_cm-1": 304, "symmetry": "B2 (∥ b)", "relative_intensity": 14, "raman_active": true, "kinetic_energy": "H 77%, B 18%", "motion": "turns BH₄ groups"}, {"frequency_cm-1": 314, "symmetry": "B2 (∥ b)", "relative_intensity": 7, "raman_active": true, "kinetic_energy": "H 84%", "motion": "turns BH₄ groups"}, {"frequency_cm-1": 320, "symmetry": "A2", "relative_intensity": null, "raman_active": true, "kinetic_energy": "H 87%", "motion": "turns BH₄ groups"}, {"frequency_cm-1": 327, "symmetry": "A2", "relative_intensity": null, "raman_active": true, "kinetic_energy": "H 61%, B 35%"}, {"frequency_cm-1": 334, "symmetry": "B1 (∥ a)", "relative_intensity": 4, "raman_active": true, "kinetic_energy": "H 86%", "motion": "turns BH₄ groups"}, {"frequency_cm-1": 346, "symmetry": "B1 (∥ a)", "relative_intensity": 0, "raman_active": true, "kinetic_energy": "H 92%", "motion": "turns NH₃ groups"}, {"frequency_cm-1": 356, "symmetry": "A1 (∥ c)", "relative_intensity": 0, "raman_active": true, "kinetic_energy": "H 97%", "motion": "turns BH₄ groups"}, {"frequency_cm-1": 388, "symmetry": "A1 (∥ c)", "relative_intensity": 53, "raman_active": true, "kinetic_energy": "H 93%", "motion": "turns NH₃ groups"}, {"frequency_cm-1": 417, "symmetry": "B2 (∥ b)", "relative_intensity": 0, "raman_active": true, "kinetic_energy": "H 94%", "motion": "turns NH₃ groups"}, {"frequency_cm-1": 437, "symmetry": "A1 (∥ c)", "relative_intensity": 0, "raman_active": true, "kinetic_energy": "H 91%", "motion": "turns NH₃ groups"}, {"frequency_cm-1": 438, "symmetry": "A2", "relative_intensity": null, "raman_active": true, "kinetic_energy": "H 92%", "motion": "turns NH₃ groups"}, {"frequency_cm-1": 444, "symmetry": "B2 (∥ b)", "relative_intensity": 25, "raman_active": true, "kinetic_energy": "H 92%", "motion": "turns NH₃ groups"}, {"frequency_cm-1": 445, "symmetry": "B1 (∥ a)", "relative_intensity": 25, "raman_active": true, "kinetic_energy": "H 91%", "motion": "turns NH₃ groups"}, {"frequency_cm-1": 458, "symmetry": "A2", "relative_intensity": null, "raman_active": true, "kinetic_energy": "H 94%", "motion": "turns NH₃ groups"}, {"frequency_cm-1": 475, "symmetry": "B2 (∥ b)", "relative_intensity": 0, "raman_active": true, "kinetic_energy": "H 99%", "motion": "turns BH₄ groups"}, {"frequency_cm-1": 481, "symmetry": "A1 (∥ c)", "relative_intensity": 0, "raman_active": true, "kinetic_energy": "H 99%", "motion": "turns BH₄ groups"}, {"frequency_cm-1": 490, "symmetry": "B1 (∥ a)", "relative_intensity": 0, "raman_active": true, "kinetic_energy": "H 99%", "motion": "turns BH₄ groups"}, {"frequency_cm-1": 497, "symmetry": "A2", "relative_intensity": null, "raman_active": true, "kinetic_energy": "H 100%", "motion": "turns BH₄ groups"}, {"frequency_cm-1": 1074, "symmetry": "B1 (∥ a)", "relative_intensity": 0, "raman_active": true, "kinetic_energy": "H 83%, B 17%", "motion": "bends BH₄ groups"}, {"frequency_cm-1": 1077, "symmetry": "B2 (∥ b)", "relative_intensity": 0, "raman_active": true, "kinetic_energy": "H 84%, B 16%", "motion": "bends BH₄ groups"}, {"frequency_cm-1": 1081, "symmetry": "A1 (∥ c)", "relative_intensity": 22, "raman_active": true, "kinetic_energy": "H 83%, B 17%", "motion": "bends BH₄ groups"}, {"frequency_cm-1": 1089, "symmetry": "A2", "relative_intensity": null, "raman_active": true, "kinetic_energy": "H 85%, B 15%", "motion": "bends BH₄ groups"}, {"frequency_cm-1": 1127, "symmetry": "B2 (∥ b)", "relative_intensity": 0, "raman_active": true, "kinetic_energy": "H 85%, B 15%", "motion": "bends BH₄ groups"}, {"frequency_cm-1": 1131, "symmetry": "A2", "relative_intensity": null, "raman_active": true, "kinetic_energy": "H 85%", "motion": "bends BH₄ groups"}, {"frequency_cm-1": 1132, "symmetry": "B1 (∥ a)", "relative_intensity": 24, "raman_active": true, "kinetic_energy": "H 84%, B 16%", "motion": "bends BH₄ groups"}, {"frequency_cm-1": 1138, "symmetry": "A1 (∥ c)", "relative_intensity": 2, "raman_active": true, "kinetic_energy": "H 85%", "motion": "bends BH₄ groups"}, {"frequency_cm-1": 1144, "symmetry": "B1 (∥ a)", "relative_intensity": 3, "raman_active": true, "kinetic_energy": "H 84%, B 16%", "motion": "bends BH₄ groups"}, {"frequency_cm-1": 1148, "symmetry": "B2 (∥ b)", "relative_intensity": 32, "raman_active": true, "kinetic_energy": "H 84%, B 16%", "motion": "bends BH₄ groups"}, {"frequency_cm-1": 1149, "symmetry": "A1 (∥ c)", "relative_intensity": 21, "raman_active": true, "kinetic_energy": "H 84%, B 16%", "motion": "bends BH₄ groups"}, {"frequency_cm-1": 1159, "symmetry": "A2", "relative_intensity": null, "raman_active": true, "kinetic_energy": "H 85%", "motion": "bends BH₄ groups"}, {"frequency_cm-1": 1168, "symmetry": "B2 (∥ b)", "relative_intensity": 44, "raman_active": true, "kinetic_energy": "H 85%", "motion": "bends NH₃ groups"}, {"frequency_cm-1": 1180, "symmetry": "B1 (∥ a)", "relative_intensity": 52, "raman_active": true, "kinetic_energy": "H 86%", "motion": "bends NH₃ groups"}, {"frequency_cm-1": 1236, "symmetry": "A2", "relative_intensity": null, "raman_active": true, "kinetic_energy": "H 85%", "motion": "bends NH₃ groups"}, {"frequency_cm-1": 1237, "symmetry": "A1 (∥ c)", "relative_intensity": 0, "raman_active": true, "kinetic_energy": "H 86%", "motion": "bends NH₃ groups"}, {"frequency_cm-1": 1239, "symmetry": "B2 (∥ b)", "relative_intensity": 0, "raman_active": true, "kinetic_energy": "H 100%", "motion": "bends BH₄ groups"}, {"frequency_cm-1": 1244, "symmetry": "A2", "relative_intensity": null, "raman_active": true, "kinetic_energy": "H 100%", "motion": "bends BH₄ groups"}, {"frequency_cm-1": 1247, "symmetry": "B1 (∥ a)", "relative_intensity": 2, "raman_active": true, "kinetic_energy": "H 100%", "motion": "bends BH₄ groups"}, {"frequency_cm-1": 1253, "symmetry": "A1 (∥ c)", "relative_intensity": 0, "raman_active": true, "kinetic_energy": "H 99%", "motion": "bends BH₄ groups"}, {"frequency_cm-1": 1274, "symmetry": "A2", "relative_intensity": null, "raman_active": true, "kinetic_energy": "H 100%", "motion": "bends BH₄ groups"}, {"frequency_cm-1": 1276, "symmetry": "A1 (∥ c)", "relative_intensity": 0, "raman_active": true, "kinetic_energy": "H 100%", "motion": "bends BH₄ groups"}, {"frequency_cm-1": 1276, "symmetry": "B2 (∥ b)", "relative_intensity": 0, "raman_active": true, "kinetic_energy": "H 100%", "motion": "bends BH₄ groups"}, {"frequency_cm-1": 1277, "symmetry": "B1 (∥ a)", "relative_intensity": 0, "raman_active": true, "kinetic_energy": "H 100%", "motion": "bends BH₄ groups"}, {"frequency_cm-1": 1629, "symmetry": "A1 (∥ c)", "relative_intensity": 0, "raman_active": true, "kinetic_energy": "H 95%", "motion": "bends NH₃ groups"}, {"frequency_cm-1": 1630, "symmetry": "A2", "relative_intensity": null, "raman_active": true, "kinetic_energy": "H 95%", "motion": "bends NH₃ groups"}, {"frequency_cm-1": 1632, "symmetry": "B2 (∥ b)", "relative_intensity": 3, "raman_active": true, "kinetic_energy": "H 94%", "motion": "bends NH₃ groups"}, {"frequency_cm-1": 1637, "symmetry": "B1 (∥ a)", "relative_intensity": 11, "raman_active": true, "kinetic_energy": "H 95%", "motion": "bends NH₃ groups"}, {"frequency_cm-1": 1644, "symmetry": "B2 (∥ b)", "relative_intensity": 7, "raman_active": true, "kinetic_energy": "H 95%", "motion": "bends NH₃ groups"}, {"frequency_cm-1": 1651, "symmetry": "B1 (∥ a)", "relative_intensity": 7, "raman_active": true, "kinetic_energy": "H 94%", "motion": "bends NH₃ groups"}, {"frequency_cm-1": 1652, "symmetry": "A2", "relative_intensity": null, "raman_active": true, "kinetic_energy": "H 95%", "motion": "bends NH₃ groups"}, {"frequency_cm-1": 1662, "symmetry": "A1 (∥ c)", "relative_intensity": 17, "raman_active": true, "kinetic_energy": "H 94%", "motion": "bends NH₃ groups"}, {"frequency_cm-1": 2327, "symmetry": "B1 (∥ a)", "relative_intensity": 23, "raman_active": true, "kinetic_energy": "H 95%", "motion": "stretches B–H"}, {"frequency_cm-1": 2327, "symmetry": "B2 (∥ b)", "relative_intensity": 12, "raman_active": true, "kinetic_energy": "H 97%", "motion": "stretches B–H"}, {"frequency_cm-1": 2338, "symmetry": "A1 (∥ c)", "relative_intensity": 37, "raman_active": true, "kinetic_energy": "H 98%", "motion": "stretches B–H"}, {"frequency_cm-1": 2340, "symmetry": "A2", "relative_intensity": null, "raman_active": true, "kinetic_energy": "H 98%", "motion": "stretches B–H"}, {"frequency_cm-1": 2354, "symmetry": "B1 (∥ a)", "relative_intensity": 4, "raman_active": true, "kinetic_energy": "H 95%", "motion": "stretches B–H"}, {"frequency_cm-1": 2361, "symmetry": "B2 (∥ b)", "relative_intensity": 43, "raman_active": true, "kinetic_energy": "H 93%", "motion": "stretches B–H"}, {"frequency_cm-1": 2371, "symmetry": "A1 (∥ c)", "relative_intensity": 80, "raman_active": true, "kinetic_energy": "H 93%", "motion": "stretches B–H"}, {"frequency_cm-1": 2383, "symmetry": "A2", "relative_intensity": null, "raman_active": true, "kinetic_energy": "H 92%", "motion": "stretches B–H antisymmetrically"}, {"frequency_cm-1": 2386, "symmetry": "B2 (∥ b)", "relative_intensity": 10, "raman_active": true, "kinetic_energy": "H 91%", "motion": "stretches B–H antisymmetrically"}, {"frequency_cm-1": 2389, "symmetry": "B1 (∥ a)", "relative_intensity": 100, "raman_active": true, "kinetic_energy": "H 91%", "motion": "stretches B–H antisymmetrically"}, {"frequency_cm-1": 2403, "symmetry": "A1 (∥ c)", "relative_intensity": 74, "raman_active": true, "kinetic_energy": "H 90%", "motion": "stretches B–H antisymmetrically"}, {"frequency_cm-1": 2403, "symmetry": "A2", "relative_intensity": null, "raman_active": true, "kinetic_energy": "H 91%", "motion": "stretches B–H antisymmetrically"}, {"frequency_cm-1": 2416, "symmetry": "B1 (∥ a)", "relative_intensity": 23, "raman_active": true, "kinetic_energy": "H 90%", "motion": "stretches B–H antisymmetrically"}, {"frequency_cm-1": 2420, "symmetry": "B2 (∥ b)", "relative_intensity": 96, "raman_active": true, "kinetic_energy": "H 90%", "motion": "stretches B–H antisymmetrically"}, {"frequency_cm-1": 2426, "symmetry": "A1 (∥ c)", "relative_intensity": 33, "raman_active": true, "kinetic_energy": "H 90%", "motion": "stretches B–H antisymmetrically"}, {"frequency_cm-1": 2437, "symmetry": "A2", "relative_intensity": null, "raman_active": true, "kinetic_energy": "H 90%", "motion": "stretches B–H antisymmetrically"}, {"frequency_cm-1": 3419, "symmetry": "B1 (∥ a)", "relative_intensity": 12, "raman_active": true, "kinetic_energy": "H 98%", "motion": "stretches N–H symmetrically"}, {"frequency_cm-1": 3419, "symmetry": "B2 (∥ b)", "relative_intensity": 9, "raman_active": true, "kinetic_energy": "H 98%", "motion": "stretches N–H symmetrically"}, {"frequency_cm-1": 3423, "symmetry": "A1 (∥ c)", "relative_intensity": 15, "raman_active": true, "kinetic_energy": "H 98%", "motion": "stretches N–H symmetrically"}, {"frequency_cm-1": 3425, "symmetry": "A2", "relative_intensity": null, "raman_active": true, "kinetic_energy": "H 98%", "motion": "stretches N–H symmetrically"}, {"frequency_cm-1": 3515, "symmetry": "A1 (∥ c)", "relative_intensity": 0, "raman_active": true, "kinetic_energy": "H 92%", "motion": "stretches N–H antisymmetrically"}, {"frequency_cm-1": 3515, "symmetry": "A2", "relative_intensity": null, "raman_active": true, "kinetic_energy": "H 92%", "motion": "stretches N–H antisymmetrically"}, {"frequency_cm-1": 3518, "symmetry": "B2 (∥ b)", "relative_intensity": 36, "raman_active": true, "kinetic_energy": "H 92%", "motion": "stretches N–H antisymmetrically"}, {"frequency_cm-1": 3519, "symmetry": "B1 (∥ a)", "relative_intensity": 48, "raman_active": true, "kinetic_energy": "H 92%", "motion": "stretches N–H antisymmetrically"}, {"frequency_cm-1": 3541, "symmetry": "B2 (∥ b)", "relative_intensity": 2, "raman_active": true, "kinetic_energy": "H 92%", "motion": "stretches N–H antisymmetrically"}, {"frequency_cm-1": 3541, "symmetry": "B1 (∥ a)", "relative_intensity": 0, "raman_active": true, "kinetic_energy": "H 92%", "motion": "stretches N–H antisymmetrically"}, {"frequency_cm-1": 3542, "symmetry": "A1 (∥ c)", "relative_intensity": 30, "raman_active": true, "kinetic_energy": "H 92%", "motion": "stretches N–H antisymmetrically"}, {"frequency_cm-1": 3544, "symmetry": "A2", "relative_intensity": null, "raman_active": true, "kinetic_energy": "H 92%", "motion": "stretches N–H antisymmetrically"}]}, "ground_state": {"method": "r²SCAN+rVV10", "program": "dft", "energy_above_hull_meV_per_atom": 2, "magnetic_order": "none"}, "notes_on_the_results": {"notes": ["The second strongest line, at 2420 cm⁻¹, is 96% as strong as the strongest, so a small error could make them change places.", "The Born charges, as means over directions and each element's atoms, are 2.42 for Ba, 0.10 for B, −0.79 for N and −0.07 for H. A line's dipole needn't follow from the mean Born charges, since their principal values run from −0.62 to 0.39 for H.", "The lowest vibration at Γ, at 13i cm⁻¹, is too near zero to tell whether the crystal would distort.", "The remaining notes are on the crystal's structure and ground state.", "Its volume ends 9% smaller than in the measured structure from which it began. The calculation leaves out thermal and zero-point expansion."]}, "run_times": {"this_property": ["r²SCAN+rVV10 finite-difference Γ-point phonons with their ground state (38 atoms, 36 k-points): 3.3 min on 16 vCPUs (AMD EPYC).", "r²SCAN DFPT permittivity and Born charges with their ground state (38 atoms, 36 k-points, further k-points of its own for the field's response): 16 s on 16 vCPUs (AMD EPYC).", "Together these used 58 vCPU-minutes."]}}